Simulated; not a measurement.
{"material": "amorphous SiO₂/largely crystalline HfO₂ with an oxide layer of 75% Th and 25% Ba", "family": "dipole layers between amorphous silica and largely crystalline hafnia", "design": {"dopant": "Th", "codopant": "Ba", "share": 25}, "added_cations_1e14_per_cm2": {"Ba": 1.81, "Th": 5.44}, "method": "Learned potentials made this structure. NEP89 quenched the two films, and PET-MAD relaxed them, and then, with every mass set to 25 u, melted the middle of the stack at 5000 K, held it at 3200 K for 4.5 ps, cooled it to 1400 K in 9 ps and then to 100 K, and relaxed it. r²SCAN at 500 eV (PAW, Γ point, dipole correction) then relaxed it for up to 12 steps, towards 0.12 eV/Å. Atoms tagged 0 stayed where the potentials put them, and those tagged 2 moved as one body. The undoped stacks' and crystalline oxides' values were calculated beforehand in the DFT code, with the same PAW files. A threshold shift is the vacuum step of a blank, which is the same stack with a layer of HfO₂, less this stack's.", "check_against_measurements": "This method missed its check: for six elements, differences between mean shifts were 0.32 V off, where 0.25 was allowed and predicting no change gives 0.44. That supports a large change's direction, and not its size. The other quantities are unchecked. No measured shift was compared for Ba. No measured shift was compared for Th.", "limits": "There is no silicon channel, gate metal or fixed charge, and the layer was put at the interface by hand. The potentials have no explicit long-range electrostatics. PET-MAD's energies favour large dipoles more than r²SCAN's do, so it probably exaggerates differences between layers. The slab's free faces can set its gap. The melt's height is fixed by an assumed volume for each oxide, which the added thickness mostly repeats.", "note": "This is one small glass. Its step scatters from glass to glass by 0.6 to 1.2 V, depending on the layer, so only the mean of many is a prediction. A state's shares are as the DFT code divides it among the atoms, and another division would give other shares.", "zero_of_the_shifts": "The blank only adds HfO₂ to HfO₂, which should shift nothing, yet its vacuum step lies 0.26 ± 0.05 V from that of the stack with no layer, for an unknown cause. So the zero of these shifts is unsure by about that much, and those from the blank were mostly more negative than the measured ones.", "threshold_shift_of_all_cells_V": {"mean": -0.793, "standard_error": 0.072, "cells": 128, "mean_from_the_stack_with_no_layer": -0.529}, "r2SCAN": {"vacuum_step_hafnia_less_silica_eV": -0.649, "slab_gap_eV": 4.21, "highest_filled_state_shares": {"O": 0.95, "Si": 0.0, "Hf": 0.05, "Th": 0.0, "Ba": 0.0}, "lowest_empty_state_shares": {"O": 0.41, "Si": 0.01, "Hf": 0.15, "Th": 0.42, "Ba": 0.01}, "threshold_shift_V": -1.192, "largest_force_left_eV_per_angstrom": 0.115, "dopants": {"Ba": {"effective_coordination_number": 6.52, "oxygen_bond_angstrom": 2.766, "share_of_its_oxygens_on_Si": 0.53, "share_of_its_oxygens_on_Hf": 0.33}, "Th": {"effective_coordination_number": 5.38, "oxygen_bond_angstrom": 2.333, "share_of_its_oxygens_on_Si": 0.31, "share_of_its_oxygens_on_Hf": 0.54}}, "Si_O_Si_bridges": 43, "oxygens_on_one_Si": 10, "O_O_bonds": 0}, "structure_from_the_learned_potentials": {"cell_angstrom": [10.5, 10.5, 30.0], "elements": "O Si O Si O O Si Si O Si O Si O O O O Si O O O O Si Si O O O Si O O O O O Si O O O O Si O O O O Si O O Si Si Si O O O Si O O Si O O O O O O Si Si O O O O O Si Si Si Si O Hf O O Hf O O O Hf Hf O O O Hf O Hf O Hf O O Hf O O O O Hf O O O O O Hf Hf O O Hf Hf O O Hf Hf O Hf O O Hf O O O O O O O O Hf O Hf O Hf O O O O O O Hf O O O Hf Hf Hf O O Th O O Ba O O Th Th Th O Ba O O O O O Th O Th O", "tags": "0011100001111100010101111001100101010111011010111111001101100000000000111122222221121211112122221211111121212222222221211112222111221212111121111111111111111111111111", "positions_angstrom": [[10.264, 2.8, 5.541], [2.263, 7.018, 7.086], [2.286, 5.524, 18.896], [6.659, 9.806, 12.538], [4.242, 5.244, 13.153], [3.798, 2.827, 8.33], [10.419, 5.594, 7.581], [8.931, 3.667, 6.05], [3.517, 6.931, 6.082], [6.844, 7.057, 13.84], [4.532, 1.178, 10.23], [3.73, 2.574, 9.92], [8.764, 4.522, 11.403], [4.067, 8.992, 10.029], [2.628, 7.058, 8.666], [5.298, 7.05, 7.906], [6.586, 6.3, 8.498], [8.118, 2.258, 12.436], [7.691, 7.498, 8.564], [7.049, 5.962, 12.64], [1.378, 5.684, 6.902], [9.911, 10.287, 12.826], [1.68, 8.978, 14.5], [9.162, 2.373, 9.988], [0.184, 0.055, 11.387], [4.754, 1.205, 6.389], [3.985, 2.627, 6.726], [6.35, 9.881, 10.941], [2.765, 2.132, 12.935], [5.816, 10.239, 8.36], [1.142, 0.468, 6.171], [9.732, 6.989, 16.383], [9.658, 3.0, 8.611], [7.473, 8.507, 17.179], [2.437, 2.69, 6.178], [0.17, 2.874, 12.16], [10.167, 6.987, 8.357], [7.737, 5.752, 11.21], [4.248, 3.918, 10.733], [5.834, 0.431, 13.344], [7.506, 3.908, 5.264], [3.476, 6.564, 11.014], [5.169, 10.201, 9.888], [3.308, 9.922, 7.481], [8.819, 6.91, 10.821], [5.055, 7.336, 6.319], [0.514, 9.578, 10.08], [9.064, 7.609, 9.37], [6.623, 5.675, 10.018], [8.321, 9.816, 12.699], [9.509, 9.083, 9.754], [3.586, 5.094, 11.711], [1.452, 8.335, 6.577], [1.031, 9.946, 8.578], [2.971, 7.783, 10.078], [2.181, 2.402, 10.415], [5.306, 8.948, 6.095], [1.572, 8.454, 10.634], [8.322, 7.506, 14.326], [5.923, 6.235, 5.453], [10.247, 4.506, 8.763], [1.723, 9.815, 7.156], [6.281, 4.722, 6.025], [6.855, 5.044, 7.514], [4.933, 3.802, 6.097], [8.547, 2.899, 7.433], [9.44, 5.187, 6.36], [0.447, 2.175, 8.026], [0.943, 2.064, 6.456], [4.836, 10.209, 7.054], [1.786, 2.905, 11.921], [9.174, 2.957, 11.492], [4.491, 4.379, 17.028], [2.672, 9.606, 20.383], [0.67, 6.38, 24.673], [0.664, 8.822, 24.735], [9.419, 2.434, 24.312], [2.415, 6.429, 22.714], [4.165, 6.379, 24.671], [2.416, 1.182, 22.73], [2.415, 7.675, 24.303], [4.12, 4.307, 19.024], [9.521, 5.179, 18.7], [9.416, 9.154, 22.921], [5.883, 8.417, 19.301], [5.918, 2.434, 24.312], [4.345, 0.122, 21.0], [6.056, 1.199, 20.399], [3.872, 7.88, 20.804], [2.417, 6.476, 20.677], [5.913, 6.433, 22.714], [6.562, 0.344, 18.625], [0.669, 5.016, 23.196], [2.416, 3.9, 22.915], [7.667, 8.822, 24.736], [0.667, 3.578, 24.731], [7.686, 10.412, 21.05], [9.416, 7.678, 24.305], [0.923, 9.125, 16.007], [3.511, 7.486, 16.84], [7.674, 7.729, 20.858], [2.254, 7.509, 14.264], [7.908, 2.21, 19.996], [7.87, 9.058, 19.307], [4.166, 10.268, 23.212], [0.788, 10.352, 21.04], [9.419, 6.43, 22.718], [5.176, 2.482, 16.741], [7.668, 10.27, 23.215], [5.918, 3.904, 22.917], [7.668, 1.136, 24.689], [2.417, 2.432, 24.313], [0.666, 10.268, 23.213], [9.42, 3.9, 22.913], [7.67, 5.016, 23.194], [0.67, 1.135, 24.689], [4.165, 8.82, 24.733], [9.629, 1.051, 20.687], [4.168, 1.134, 24.688], [4.852, 0.489, 16.234], [4.112, 5.204, 20.957], [6.162, 8.376, 13.168], [5.781, 2.613, 14.81], [5.918, 9.158, 22.925], [7.67, 3.579, 24.727], [5.917, 1.186, 22.73], [5.916, 7.676, 24.303], [6.095, 6.476, 15.166], [8.296, 1.773, 18.047], [9.302, 0.094, 18.856], [4.166, 5.016, 23.196], [2.416, 9.155, 22.922], [7.585, 5.253, 21.064], [9.418, 1.181, 22.732], [1.517, 7.98, 19.742], [7.665, 6.382, 24.667], [0.19, 2.666, 20.618], [0.654, 3.853, 19.187], [0.588, 5.403, 20.974], [8.717, 4.518, 15.238], [4.166, 3.577, 24.729], [9.166, 6.31, 20.526], [4.074, 1.236, 14.201], [5.846, 6.788, 20.584], [0.275, 9.021, 13.527], [3.081, 9.948, 18.508], [1.225, 7.186, 17.497], [5.771, 5.68, 18.929], [7.168, 3.172, 17.042], [1.661, 1.188, 17.008], [2.725, 10.203, 14.4], [8.236, 0.762, 16.236], [8.011, 5.666, 16.96], [7.989, 2.424, 14.636], [3.709, 5.752, 15.281], [2.433, 3.045, 18.741], [0.035, 5.95, 13.786], [9.85, 0.802, 14.079], [1.642, 5.527, 16.042], [2.041, 4.542, 11.998], [10.108, 2.633, 17.88], [9.372, 7.726, 19.036], [4.98, 9.119, 17.42], [5.133, 2.559, 19.086], [9.023, 9.149, 15.696], [3.389, 2.445, 15.648]]}, "structure_after_r2SCAN": {"cell_angstrom": [10.5, 10.5, 30.0], "elements": "O Si O Si O O Si Si O Si O Si O O O O Si O O O O Si Si O O O Si O O O O O Si O O O O Si O O O O Si O O Si Si Si O O O Si O O Si O O O O O O Si Si O O O O O Si Si Si Si O Hf O O Hf O O O Hf Hf O O O Hf O Hf O Hf O O Hf O O O O Hf O O O O O Hf Hf O O Hf Hf O O Hf Hf O Hf O O Hf O O O O O O O O Hf O Hf O Hf O O O O O O Hf O O O Hf Hf Hf O O Th O O Ba O O Th Th Th O Ba O O O O O Th O Th O", "tags": "0011100001111100010101111001100101010111011010111111001101100000000000111122222221121211112122221211111121212222222221211112222111221212111121111111111111111111111111", "positions_angstrom": [[10.264, 2.8, 5.541], [2.263, 7.018, 7.086], [2.44, 5.29, 18.708], [6.722, 9.738, 12.47], [4.317, 5.13, 13.073], [3.798, 2.827, 8.33], [10.419, 5.594, 7.581], [8.931, 3.667, 6.05], [3.517, 6.931, 6.082], [6.81, 6.982, 13.755], [4.527, 1.128, 10.225], [3.728, 2.522, 9.909], [8.702, 4.416, 11.374], [4.113, 8.944, 10.031], [2.628, 7.058, 8.666], [5.298, 7.05, 7.906], [6.586, 6.3, 8.498], [8.12, 2.078, 12.321], [7.691, 7.498, 8.564], [6.982, 5.856, 12.59], [1.378, 5.684, 6.902], [9.968, 10.227, 12.793], [1.711, 8.78, 14.372], [9.175, 2.307, 9.946], [0.23, 0.048, 11.363], [4.754, 1.205, 6.389], [3.985, 2.627, 6.726], [6.42, 9.846, 10.878], [2.742, 2.048, 12.903], [5.816, 10.239, 8.36], [1.142, 0.468, 6.171], [9.733, 6.774, 16.236], [9.658, 3.0, 8.611], [7.506, 8.265, 17.027], [2.437, 2.69, 6.178], [0.161, 2.858, 12.124], [10.167, 6.987, 8.357], [7.711, 5.671, 11.183], [4.26, 3.859, 10.692], [5.905, 0.358, 13.276], [7.506, 3.908, 5.264], [3.491, 6.507, 10.982], [5.193, 10.168, 9.885], [3.308, 9.922, 7.481], [8.814, 6.814, 10.804], [5.055, 7.336, 6.319], [0.543, 9.55, 10.079], [9.061, 7.576, 9.387], [6.601, 5.644, 9.992], [8.372, 9.754, 12.684], [9.535, 9.031, 9.8], [3.605, 5.029, 11.663], [1.452, 8.335, 6.577], [1.031, 9.946, 8.578], [3.001, 7.754, 10.083], [2.175, 2.342, 10.385], [5.306, 8.948, 6.095], [1.61, 8.438, 10.629], [8.309, 7.378, 14.196], [5.923, 6.235, 5.453], [10.247, 4.506, 8.763], [1.723, 9.815, 7.156], [6.281, 4.722, 6.025], [6.855, 5.044, 7.514], [4.933, 3.802, 6.097], [8.547, 2.899, 7.433], [9.44, 5.187, 6.36], [0.447, 2.175, 8.026], [0.943, 2.064, 6.456], [4.836, 10.209, 7.054], [1.783, 2.843, 11.89], [9.166, 2.868, 11.452], [4.59, 4.15, 16.878], [2.821, 9.346, 20.212], [0.852, 6.123, 24.471], [0.846, 8.564, 24.532], [9.601, 2.176, 24.11], [2.597, 6.172, 22.512], [4.347, 6.122, 24.469], [2.598, 0.924, 22.528], [2.597, 7.418, 24.101], [4.228, 4.071, 18.84], [9.728, 5.014, 18.516], [9.598, 8.897, 22.719], [6.005, 8.182, 19.15], [6.1, 2.176, 24.11], [4.5, -0.145, 20.825], [6.184, 0.958, 20.229], [4.027, 7.617, 20.598], [2.578, 6.217, 20.49], [6.095, 6.176, 22.512], [6.667, 0.095, 18.461], [0.85, 4.759, 22.994], [2.598, 3.642, 22.713], [7.849, 8.565, 24.534], [0.849, 3.321, 24.529], [7.858, 10.154, 20.854], [9.598, 7.42, 24.103], [0.972, 8.896, 15.886], [3.518, 7.262, 16.722], [7.821, 7.478, 20.673], [2.263, 7.308, 14.106], [8.031, 1.959, 19.827], [7.975, 8.826, 19.141], [4.348, 10.011, 23.01], [0.937, 10.108, 20.841], [9.601, 6.172, 22.515], [5.211, 2.21, 16.641], [7.85, 10.012, 23.013], [6.1, 3.647, 22.715], [7.85, 0.879, 24.487], [2.599, 2.174, 24.11], [0.848, 10.011, 23.011], [9.602, 3.642, 22.711], [7.852, 4.759, 22.992], [0.852, 0.877, 24.487], [4.347, 8.563, 24.531], [9.782, 0.781, 20.489], [4.35, 0.877, 24.486], [4.964, 0.228, 16.058], [4.314, 4.963, 20.751], [6.178, 8.309, 13.052], [5.734, 2.471, 14.714], [6.1, 8.901, 22.723], [7.852, 3.321, 24.525], [6.099, 0.928, 22.528], [6.098, 7.419, 24.101], [6.006, 6.485, 15.079], [8.389, 1.544, 17.881], [9.435, -0.143, 18.623], [4.348, 4.758, 22.994], [2.598, 8.897, 22.72], [7.796, 5.002, 20.85], [9.599, 0.923, 22.529], [1.61, 7.714, 19.652], [7.847, 6.124, 24.465], [0.324, 2.396, 20.39], [0.787, 3.614, 18.992], [0.759, 5.114, 20.787], [8.623, 4.341, 15.078], [4.348, 3.32, 24.526], [9.347, 6.092, 20.352], [4.081, 1.074, 14.107], [6.004, 6.536, 20.383], [0.29, 8.912, 13.437], [3.196, 9.7, 18.344], [1.205, 6.936, 17.399], [6.001, 5.455, 18.693], [7.226, 2.92, 16.907], [1.658, 0.882, 16.877], [2.757, 10.005, 14.264], [8.252, 0.532, 16.069], [8.019, 5.428, 16.892], [7.947, 2.23, 14.517], [3.723, 5.568, 15.19], [2.567, 2.8, 18.573], [0.001, 5.735, 13.734], [9.961, 0.766, 14.01], [1.638, 5.313, 15.941], [2.065, 4.476, 11.965], [10.178, 2.442, 17.683], [9.511, 7.533, 18.846], [5.084, 8.84, 17.238], [5.237, 2.319, 18.948], [9.068, 8.944, 15.598], [3.392, 2.154, 15.62]]}, "run_times": ["melt and quench of 2 cells with the learned potential PET-MAD, 64 runs (166 atoms): 2,287 to 4,981 s each on 4 vCPUs (AMD EPYC, Intel Xeon).", "r²SCAN relaxation, 128 runs (166 atoms): 161 to 1,592 s each on 16 vCPUs (AMD EPYC, Intel Xeon).", "HSE06 single point, 4 runs (166 atoms): 442 to 631 s each on 16 vCPUs (AMD EPYC)."]}